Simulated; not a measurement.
{"formula": "CdSO3", "space_group": "P2_1/c", "property": "electric field gradients and quadrupole couplings", "method": {"name": "r²SCAN", "program": "dft", "known_error": "In our tests on 74 crystals, 83 quadrupole couplings of various elements lay typically 10% from the measured ones, and within 25% four times in five, though small ones can be far off."}, "notes": ["The gradients are for atoms at rest. Vzz is the tensor's principal value of largest size. A coupling is the size of eQVzz/h, for the isotope's tabulated quadrupole moment Q (Stone, IAEA, INDC(NDS)-0833, 2021). A site's number counts its element's sites in the structure's order.", "The remaining notes are on the crystal's structure and ground state.", "The gap in r²SCAN is typically 20 to 30% too narrow, by our tests."], "caution": "Some of these results are doubtful; see the notes after them.", "structure": {"cell": {"a": 5.583, "b": 12.663, "c": 8.575, "beta": 100.86}, "sites": [["Cd", "4e", 0.1276, 0.2463, 0.1555], ["Cd", "4e", 0.3192, 0.5794, 0.1129], ["S", "4e", 0.0914, 0.5213, 0.7449], ["S", "4e", 0.4685, 0.6749, 0.5133], ["O", "4e", 0.0092, 0.592, 0.2568], ["O", "4e", 0.0827, 0.0763, 0.6585], ["O", "4e", 0.2562, 0.7447, 0.001], ["O", "4e", 0.3019, 0.2419, 0.9221], ["O", "4e", 0.336, 0.5213, 0.8629], ["O", "4e", 0.4895, 0.1581, 0.1574]], "relaxed_in": "r²SCAN", "starting_structure": "a calculated one from the Materials Project"}, "values": {"sites": {"Cd1": {"Vzz_1e21_V_per_m2": -5.32, "asymmetry": 0.9}, "Cd2": {"Vzz_1e21_V_per_m2": -5.85, "asymmetry": 0.57}, "S1": {"Vzz_1e21_V_per_m2": -21.0, "asymmetry": 0.02, "isotope": "33S", "quadrupole_coupling_size_MHz": 35.3, "highest_NQR_line_MHz": 17.7}, "S2": {"Vzz_1e21_V_per_m2": -21.0, "asymmetry": 0.01, "isotope": "33S", "quadrupole_coupling_size_MHz": 35.2, "highest_NQR_line_MHz": 17.6}, "O1": {"Vzz_1e21_V_per_m2": 12.7, "asymmetry": 0.48, "Vzz_axis": "towards a neighbouring S", "isotope": "17O", "quadrupole_coupling_size_MHz": 7.89, "highest_NQR_line_MHz": 2.27}, "O2": {"Vzz_1e21_V_per_m2": 12.7, "asymmetry": 0.44, "Vzz_axis": "towards a neighbouring S", "isotope": "17O", "quadrupole_coupling_size_MHz": 7.87, "highest_NQR_line_MHz": 2.28}, "O3": {"Vzz_1e21_V_per_m2": 12.8, "asymmetry": 0.53, "Vzz_axis": "towards a neighbouring S", "isotope": "17O", "quadrupole_coupling_size_MHz": 7.95, "highest_NQR_line_MHz": 2.27}, "O4": {"Vzz_1e21_V_per_m2": 12.8, "asymmetry": 0.36, "Vzz_axis": "towards a neighbouring S", "isotope": "17O", "quadrupole_coupling_size_MHz": 7.93, "highest_NQR_line_MHz": 2.32}, "O5": {"Vzz_1e21_V_per_m2": 12.6, "asymmetry": 0.44, "Vzz_axis": "towards a neighbouring S", "isotope": "17O", "quadrupole_coupling_size_MHz": 7.81, "highest_NQR_line_MHz": 2.26}, "O6": {"Vzz_1e21_V_per_m2": 13.1, "asymmetry": 0.34, "Vzz_axis": "towards a neighbouring S", "isotope": "17O", "quadrupole_coupling_size_MHz": 8.09, "highest_NQR_line_MHz": 2.38}}}, "ground_state": {"method": "r²SCAN", "program": "dft", "energy_above_hull_meV_per_atom": 112, "magnetic_order": "none"}, "notes_on_the_results": {"notes": ["By Löwdin's projections, O3's p orbital along the axis of Vzz holds 1.46 electrons, and the two across it 1.82 each on average; O4's p orbital along the axis of Vzz holds 1.44 electrons, and the two across it 1.81 each on average; O6's p orbital along the axis of Vzz holds 1.45 electrons, and the two across it 1.82 each on average. These counts move charge from anions to cations, so they compare only between sites with like neighbours, and to about 0.03 electron. In our tests such counts followed large changes of a gradient, but not always those of about 10%.", "Where the asymmetry is near 1, Vzz's sign and axis say little.", "The remaining notes are on the crystal's structure and ground state.", "Another structure of this formula, one from the Materials Project in space group P2_1/c too but with its atoms arranged differently, lies 6 meV per atom below the crystal."]}, "run_times": {"this_property": ["r²SCAN single point with electric field gradients (40 atoms, 72 k-points): 15 s on 16 vCPUs (AMD EPYC).", "r²SCAN single point (40 atoms, 72 k-points): 43 s on 16 vCPUs (Intel Xeon).", "Together these used 15 vCPU-minutes."]}}